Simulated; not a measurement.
{"formula": "Mg5Rh6Al", "space_group": "Immm", "property": "plasma frequency and Fermi velocity", "method": {"name": "r²SCAN", "program": "The DFT code and BoltzTraP2 26.3.1", "known_error": "In our tests on 28 metals, its plasma frequencies missed the measured ones by 13% in the median and were mostly too high, most of all in the magnets Fe and FeSn, at 1.7 and 2.6 times the measured."}, "notes": ["BoltzTraP2 interpolated the bands from 10774 irreducible k-points. The sums over the Fermi surface are at 300 K, without spin–orbit coupling. The plasma frequency is Drude's, unscreened. All electrons are taken to have one mean free path λ, which isn't calculated. Correlations that make electrons heavier are left out."], "values": {"plasma_frequency_eV": 6.26, "rms_fermi_velocity_1e5_m_per_s": 7.22, "resistivity_times_mean_free_path_1e-16_ohm_m2": 9.3, "lowest_plasma_frequency_eV": 6.14, "highest_plasma_frequency_eV": 6.34, "resistivity_times_mean_free_path_along_best_axis_1e-16_ohm_m2": 9.11, "resistivity_times_mean_free_path_along_worst_axis_1e-16_ohm_m2": 9.67}, "structure": {"cell": {"a": 4.333, "b": 6.154, "c": 12.998}, "sites": [["Mg", "2a", 0, 0, 0], ["Mg", "4i", 0, 0, 0.3293], ["Mg", "4j", 0.5, 0, 0.1653], ["Rh", "4h", 0, 0.2372, 0.5], ["Rh", "8l", 0, 0.2566, 0.1623], ["Al", "2d", 0.5, 0, 0.5]], "relaxed_in": "r²SCAN", "starting_structure": "a calculated one from the Alexandria database"}, "ground_state": {"method": "r²SCAN", "program": "dft", "energy_above_hull_meV_per_atom": 0, "magnetic_order": "none"}, "notes_on_the_results": {"notes": ["The plasma frequency is 6.34 eV along b, 6.30 along a and 6.14 along c, with a root mean square of 6.26. On their own k-mesh, these sums have 0.42 states per eV and atom at the Fermi level.", "The resistivity times λ is 9.11 × 10⁻¹⁶ Ω m² along b, 9.15 along a and 9.67 along c, with a harmonic mean of 9.30."]}, "run_times": {"this_property": ["r²SCAN single point with band energies, 24 runs (12 atoms, 243 k-points): from 7 s (bands at 77 k-points) to 26 s (bands at 1,077 k-points) on 16 vCPUs (AMD EPYC), summing to 7.8 min.", "BoltzTraP2, band interpolation and Boltzmann transport, 4 runs (12 atoms): from 10 s (8 bands, 77 irreducible k-points) to 18 s (9 bands, 1,331 irreducible k-points) on 4 vCPUs (AMD EPYC), summing to 48 s.", "BoltzTraP2, band interpolation and Boltzmann transport, 2 runs (12 atoms, 9 bands): 90 s (4,063 irreducible k-points) and 6.5 min (10,774 irreducible k-points) on 32 vCPUs.", "Together these used 6.4 vCPU-hours."]}}